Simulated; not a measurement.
{"formula": "Ni2PdSe4", "space_group": "P-1", "property": "magnetic ground state among collinear orders", "method": {"name": "r²SCAN", "program": "dft", "known_error": "On metals of V to Ni other than oxides and halides in our tests, it told rightly whether a magnet has a net moment or is an antiferromagnet in 82 of 96, made strong magnets' net moments 14% too large on average, and gave moments to 13 of 22 that have no magnetic order. Its competing phases and elements may have used any of our builds. Put on one zero, their energies agreed within 0.13 meV per atom in nine of ten, but about one magnetic run in fifty ended in another state."}, "values": {"magnetic_order": "none", "kind_of_order_is_decided_in_this_method": true, "net_moment_μB_per_formula_unit": 0.0}, "structure": {"cell": {"a": 3.921, "b": 5.986, "c": 6.141, "alpha": 65.45, "beta": 78.53, "gamma": 84.56}, "sites": [["Ni", "2i", 0.3611, 0.3135, 0.4505], ["Pd", "1a", 0, 0, 0], ["Se", "2i", 0.0989, 0.4632, 0.7406], ["Se", "2i", 0.4233, 0.0433, 0.2555]], "relaxed_in": "r²SCAN", "starting_structure": "a calculated one from the Alexandria database"}, "ground_state": {"method": "r²SCAN", "program": "dft", "energy_above_hull_meV_per_atom": 39}, "notes_on_the_results": {"notes": ["No lower state came from starting with parallel or opposed spins."]}}